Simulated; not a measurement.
{"formula": "YF3", "space_group": "Pnma", "property": "relaxed structure and ground state", "method": {"name": "r²SCAN0", "program": "dft", "in_general": "The crystal is relaxed with density functional theory in a plane-wave PAW code, using r²SCAN0, a hybrid of r²SCAN with a quarter of exact exchange, with spin. DFT starts from a learned potential's guess (PET-MAD or PET-OMat) where that lies near the starting structure, and from the starting structure too where the guess goes far. A few collinear magnetic orders are tried wherever a moment survives, and the relaxation keeps the starting symmetry unless such an order lowers it. All this is at 0 K, for perfectly ordered crystals, without zero-point energy, spin–orbit coupling, a Hubbard U or long-range dispersion forces. Here r²SCAN relaxes each crystal first and searches its magnetic orders. r²SCAN0 then relaxes it again on a coarser k-mesh, and its energy is corrected to the usual mesh by the change that r²SCAN shows between the two. In HSE06, where we tested it, that leaves an error of about 2 meV per atom in an insulator, and up to 20 in a metal. Where both functionals give a crystal no moments and a gap of over 0.15 eV, and r²SCAN shows that the coarser mesh displaces its structure, that is corrected in the same way."}, "structure": {"cell": {"a": 6.36, "b": 6.827, "c": 4.349}, "sites": [["Y", "4c", 0.1314, 0.25, 0.0625], ["F", "4c", 0.4776, 0.25, 0.9124], ["F", "8d", 0.165, 0.5634, 0.8802]], "relaxed_in": "r²SCAN0", "starting_structure": "a measured one from the Crystallography Open Database", "before_relaxation": {"space_group": "Pnma", "cell": {"a": 6.353, "b": 6.85, "c": 4.393}, "sites": [["Y", "4c", 0.134, 0.25, 0.059], ["F", "4c", 0.472, 0.25, 0.899], ["F", "8d", 0.165, 0.56, 0.863]]}}, "values": {"volume_Å3_per_atom": 11.8, "density_g_per_cm3": 5.13, "formation_energy_eV_per_atom": -4.608, "band_gap_eV": 11.64, "least_direct_gap_eV": 11.64, "magnetic_order": "none"}, "measured": ["Measured at an unlisted temperature: a = 6.353 Å, b = 6.850 Å and c = 4.393 Å (Zalkin and Templeton, Journal of the American Chemical Society 75, 2453, 1953; COD 4124705). The relaxed volume is 1.2% smaller. In the measured cell, the relaxed fractional coordinates put every atom within 0.08 Å of its measured place."], "notes_on_the_results": {"notes": ["Relaxed YF₃: space group Pnma, 16 atoms in the primitive cell, 11.80 Å³ per atom, 5.13 g/cm³", "Neighbours: Y has 9 F at 2.28 to 2.48 Å. F1 has 3 Y (1 at 2.29, 1 at 2.30 and 1 at 2.48 Å). F2 has 3 Y (1 at 2.28 and 2 at 2.29 Å). The shortest Y–Y distance is 3.57 Å.", "Formation energy: −4.608 eV per atom, from hcp Y (space group P6_3/mmc, antiferromagnetic in the lowest state that our search found in r²SCAN0, unlike the real metal) and F₂ molecules.", "Magnetism: no moments.", "r²SCAN had relaxed the crystal to 11.97 Å³ per atom.", "Band gap (r²SCAN0): 11.64 eV, direct, at Γ. On this structure r²SCAN's gap is 8.76 eV, and direct, at a point near k = (0, 0, 0.48). Here k is in the reciprocal axes of the conventional cell."]}, "run_times": {"this_calculation": ["r²SCAN single point, 4 runs (16 atoms): from 4 s (16 k-points) to 17 s (192 k-points) on 4 vCPUs, summing to 36 s.", "r²SCAN relaxation (16 atoms, 48 k-points, 5 steps): 7 s on 4 vCPUs (AMD EPYC).", "r²SCAN0 relaxation (16 atoms, 16 k-points, 5 steps): 39 s on 16 vCPUs (AMD EPYC).", "r²SCAN single point with band energies, 3 runs (16 atoms, 48 k-points): from 4 s (bands at 17 k-points) to 18 s (bands at 87 k-points) on 4 vCPUs, summing to 27 s.", "r²SCAN0 single point with band energies (16 atoms, 45 k-points, bands at 2 k-points): 13 s on 16 vCPUs (AMD EPYC).", "Together these used 19 vCPU-minutes."]}}